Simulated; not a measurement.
{"formula": "GdRh2", "space_group": "Fd-3m", "property": "relaxed structure and ground state", "method": {"name": "r²SCAN", "program": "dft", "in_general": "The crystal is relaxed with density functional theory in a plane-wave PAW code, using r²SCAN, a meta-GGA functional, with spin. DFT starts from a learned potential's guess (PET-MAD or PET-OMat) where that lies near the starting structure, and from the starting structure too where the guess goes far. A few collinear magnetic orders are tried wherever a moment survives, and the relaxation keeps the starting symmetry unless such an order lowers it. All this is at 0 K, for perfectly ordered crystals, without zero-point energy, spin–orbit coupling, a Hubbard U or long-range dispersion forces."}, "structure": {"origin_choice": 2, "cell": {"a": 7.523}, "sites": [["Gd", "8a", 0.125, 0.125, 0.125], ["Rh", "16d", 0.5, 0.5, 0.5]], "relaxed_in": "r²SCAN", "starting_structure": "a calculated one from the Materials Project", "before_relaxation": {"space_group": "Fd-3m", "origin_choice": 2, "cell": {"a": 7.531}, "sites": [["Gd", "8a", 0.125, 0.125, 0.125], ["Rh", "16d", 0.5, 0.5, 0.5]]}}, "values": {"volume_Å3_per_atom": 17.74, "density_g_per_cm3": 11.33, "formation_energy_eV_per_atom": -0.736, "cohesive_energy_eV_per_atom": 5.7, "band_gap_eV": 0.0, "magnetic_order": "ferromagnetic", "net_spin_moment_μB_per_formula_unit": 7.03, "largest_atomic_spin_moment_μB": 7.13}, "notes_on_the_results": {"notes": ["Relaxed GdRh₂: space group Fd-3m, 6 atoms in the primitive cell, 17.74 Å³ per atom, 11.33 g/cm³", "Neighbours: Gd has 12 Rh at 3.12 Å and 4 Gd at 3.26 Å. Rh has 6 Rh at 2.66 Å and 6 Gd at 3.12 Å [icosahedron].", "Formation energy: −0.736 eV per atom, from ferromagnetic hcp Gd (space group P6_3/mmc) and fcc Rh (space group Fm-3m).", "Cohesive energy: 5.70 eV per atom, from free atoms. The elements' own are Gd 4.02, Rh 5.44. The calculated values leave out spin–orbit coupling, which lowers the cohesive energy of this crystal by 0.12 eV per atom, to 5.58. That estimate has only the changes in the elements' own cohesive energies.", "Magnetism: ferromagnetic, with a net moment of 7.03 μB per formula unit (μ₀M = 1.539 T). The moments within atomic spheres, whose radii are about 0.4 of each atom's shortest bond and so grow with it, are Gd 7.13, Rh −0.15 μB.", "This is the lowest state found from six collinear starts. On the structure relaxed from parallel spins, rougher runs with fewer k-points give the states these energies in meV per Gd, by the share of Gd–Gd pairs that are opposed: parallel, 0; 3/4 at 3.26 Å and 1/4 at 6.24 Å, +15.3; 1/4 at 3.26 Å and 3/4 at 6.24 Å, +16.4; 1/4 at 3.26 Å and 7/12 at 6.24 Å, +17.5; all at 3.26 Å and all at 6.24 Å, +27. With the full k-points, and relaxed only where that promised a gain, the best other state lies 17.1 meV per Gd higher. The list leaves out further states, from +21 up.", "Band gap (r²SCAN): none, so it is a metal. The density of states at the Fermi level, averaged over about 0.1 eV, is 0.48 per eV per atom. Its spin polarisation is 5%, in favour of the majority spin."]}, "run_times": {"this_calculation": ["r²SCAN single point, 8 runs (spin-polarised): from 6 s (6 atoms, 5×5×5 k-mesh) to 26 s (12 atoms, 256 k-points, light settings) on 4 vCPUs, summing to 1.8 min.", "r²SCAN single point, 3 runs (spin-polarised): from 13 s (12 atoms, 216 k-points, light settings) to 27 s (24 atoms, 108 k-points, light settings) on 16 vCPUs (AMD EPYC), summing to 56 s.", "r²SCAN relaxation (6 atoms, 7×7×7 k-mesh, spin-polarised, 5 steps): 14 s on 4 vCPUs (AMD EPYC).", "r²SCAN single point with band energies (6 atoms, 1,024 k-points, bands at 83 k-points, spin-polarised): 24 s on 4 vCPUs (AMD EPYC).", "Together these used 25 vCPU-minutes."]}}